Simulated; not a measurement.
{"formula": "SrMoMnP2", "space_group": "I-4m2", "property": "electric field gradients and quadrupole couplings", "method": {"name": "r²SCAN", "program": "dft", "known_error": "In our tests on 74 crystals, none a known magnet or with a U, 83 quadrupole couplings lay typically 10% from the measured ones, but small ones can be far off, and in four salts with nearly degenerate d orbitals Fe's Mössbauer splittings were mostly 1.6 to 3 times too large."}, "notes": ["The gradients are for atoms at rest. Vzz is the tensor's principal value of largest size. A coupling is the size of eQVzz/h, for the isotope's tabulated quadrupole moment Q (Stone, IAEA, INDC(NDS)-0833, 2021).", "The gradients are those of the magnetic state, whose order, uneven filling of the orbitals or slight distortion can give a site a gradient or an asymmetry that the structure's symmetry forbids. Where it makes a site's atoms differ, the largest is given. An NQR line leaves out the hyperfine field of that order, which would split it.", "The remaining notes are on the crystal's structure and ground state.", "r²SCAN can give a metal moments that are too large, or that the real one lacks, and can choose the wrong order."], "caution": "Some of these results are doubtful; see the notes after them.", "structure": {"cell": {"a": 3.939, "c": 12.418}, "sites": [["Sr", "2a", 0, 0, 0], ["Mo", "2c", 0, 0.5, 0.25], ["Mn", "2d", 0, 0.5, 0.75], ["P", "4e", 0, 0, 0.3606]], "relaxed_in": "r²SCAN", "starting_structure": "a calculated one from the Alexandria database"}, "values": {"sites": {"Sr": {"Vzz_1e21_V_per_m2": -4.11, "asymmetry": 0.0, "isotope": "87Sr", "quadrupole_coupling_size_MHz": 30.3, "highest_NQR_line_MHz": 5.05}, "Mo": {"Vzz_1e21_V_per_m2": 2.57, "asymmetry": 0.0, "isotope": "95Mo", "quadrupole_coupling_size_MHz": 1.37, "highest_NQR_line_MHz": 0.41}, "Mn": {"Vzz_1e21_V_per_m2": 5.74, "asymmetry": 0.0, "Vzz_axis": "along c", "isotope": "55Mn", "quadrupole_coupling_size_MHz": 45.8, "highest_NQR_line_MHz": 13.7}, "P": {"Vzz_1e21_V_per_m2": 1.29, "asymmetry": 0.97}}}, "ground_state": {"method": "r²SCAN", "program": "dft", "energy_above_hull_meV_per_atom": 78, "magnetic_order": "ferromagnetic"}, "notes_on_the_results": {"notes": ["By Löwdin's projections, Mn's d orbitals hold 5.71 electrons, and dxy + dx²−y² − (dxz + dyz)/2 − dz² is +0.09, with z along the axis of Vzz. These counts move charge from anions to cations, so they compare only between sites with like neighbours, and to about 0.03 electron. A positive imbalance makes Vzz more positive, but uneven p orbitals, which aren't counted, often outweigh it.", "At Sr, Mo and P, a coarser mesh of k-points may change the gradient by up to a quarter, or by 0.04 × 10²¹ V/m² where it is small.", "Where the asymmetry is near 1, Vzz's sign and axis say little."]}, "run_times": {"this_property": ["r²SCAN single point with electric field gradients (5 atoms, 3,969 k-points, spin-polarised): 44 s on 16 vCPUs (AMD EPYC).", "r²SCAN single point with electric field gradients (5 atoms, 1,944 k-points, spin-polarised): 98 s on 4 vCPUs (AMD EPYC).", "r²SCAN single point (5 atoms, 1,024 k-points, spin-polarised): 56 s on 4 vCPUs (AMD EPYC).", "Together these used 22 vCPU-minutes."]}}